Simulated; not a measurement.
{"formula": "Sc2TaFe", "space_group": "P4mm", "property": "optical response and colour of a metal", "method": {"name": "r²SCAN", "program": "dft", "known_error": "In our tests on 21 metals, its reflectance near 633 nm missed the measured one by 4 percentage points in the median, but by 19 to 28 in copper, TiN and AuAl₂, and in an earlier test by 38 in VN."}, "notes": ["The spectrum is that of independent particles, without local fields or spin–orbit coupling. The free electrons' damping isn't calculated, but taken as 0.1 eV. The transitions between bands are smeared by 0.1 eV, and their lifetimes, which would smooth peaks and dips, are left out.", "A reflectance is a flat surface's at normal incidence, and the colour is that of its mirror reflection in daylight. They and ε are means over polarisations. The film is free-standing and has that mean ε, and the sunlight is AM1.5G. The sphere is far smaller than the wavelength, and a value for a range is a mean over photon energy. The dip is the lowest clear local minimum from 390 to 750 nm, and its place is only rough.", "These are the figures of the magnetic order that is given, and can change much with that order. The plasma energy and colour can be far off if the moments are false.", "The lowest plasmon is taken as the first energy at which ε₁ rises through zero with an ε₂ under 2, or under 5 if that zero is sharp. The strongest peak of energy loss can lie far higher. Over 8 eV ε₁ often grazes zero, so the plasmon can be many eV wide, and another zero could have counted. Its energy hasn't been tested against measurement.", "The remaining notes are on the crystal's structure and ground state.", "r²SCAN puts the magnetic metals Cr, Fe and Co too low in energy beside many of their compounds, so one that has been made can seem unstable, most of all where that element is among its competing phases.", "r²SCAN can give a metal moments that are too large, or that the real one lacks, and can choose the wrong order."], "structure": {"cell": {"a": 3.126, "c": 7.895}, "sites": [["Sc", "1a", 0, 0, 0], ["Sc", "1b", 0.5, 0.5, 0.3536], ["Ta", "1a", 0, 0, 0.6127], ["Fe", "1b", 0.5, 0.5, 0.7826]], "relaxed_in": "r²SCAN", "starting_structure": "a calculated one from the Alexandria database"}, "values": {"unscreened_plasma_energy_of_free_electrons_eV": 2.94, "least_unscreened_plasma_energy_over_polarisations_eV": 2.18, "polarisation_of_plasmon_and_onset": "across c", "lowest_plasmon_eV": 14.78, "interband_onset_eV": null, "reflectance_percent": {"450 nm": 50, "550 nm": 47, "633 nm": 51, "650 nm": 53}, "permittivity_at_633_nm": {"ε1": -0.79, "ε2": 16}, "dip_in_reflectance": {"wavelength_nm": 550, "reflectance_percent": 47}, "interband_ε2": {"0.5 eV": 48, "0.75 eV": 47, "1 eV": 46, "1.25 eV": 32, "1.5 eV": 29, "2 eV": 16, "3 eV": 13, "5 eV": 9.7}, "plasmonic_quality_−ε1/ε2_at_633_nm": 0.05, "colour_CIELAB": {"L*": 75, "a*": 2, "b*": -2, "C*": 2}, "sunlight_absorbed_by_an_opaque_piece_percent": 43, "daylight_through_a_10_nm_film_percent": 27, "width_of_hyperbolic_range_eV": 0.0, "absorption_of_a_small_sphere_in_water_um2_per_um3": {"400 to 700 nm": 16, "700 to 1350 nm": 4.8}, "mean_interband_ε2_from_800_to_2500_nm": 40}, "ground_state": {"method": "r²SCAN", "program": "dft", "energy_above_hull_meV_per_atom": 127, "magnetic_order": "ferromagnetic"}, "notes_on_the_results": {"notes": ["The free electrons' plasma energy is 2.94 eV (3.3 across c and 2.2 along c). The plasmon is given for light polarised across c, where the crystal conducts best. That polarisation's ε₁ first rises through zero at 0.58 eV, but with an ε₂ of 51 that is too damped to count as a plasmon. The lowest zero that is sharp, or has little loss, is the plasmon at 14.78 eV.", "For light polarised across c, the ε₂ of the transitions between bands is already over 1 at 0.3 eV, the lowest energy that is looked at, so no onset is given. A clear window, in which it stays under 1 just above the plasmon, is looked for only where the plasmon lies under 5 eV.", "At 633 nm, depending on the polarisation, it reflects 53% across c and 48% along c, a contrast of 4 points by the unrounded values.", "The absorption of a small sphere of it in water has no strong, clear peak between 0.5 and 5 eV, but rises to 55 μm² per μm³ by 5 eV. The sphere's plasmon needs ε₁ near −3.5 and a small ε₂.", "From 2.53 eV to 3.60 eV, ε₁ is negative for one polarisation and positive for another, and that is the widest of several such stretches. But to count as hyperbolic it has to be larger in size than ε₂ in both, and no such range is 0.05 eV wide. Within that stretch it comes nearest at 3.01 eV, where ε is −2.1 + 14i across c and 1.6 + 10i along c."]}, "run_times": {"this_property": ["r²SCAN single point with independent-particle optics (4 atoms, 3,600 k-points, 1,800-point k-mesh for the optics, 71 bands, k·p interpolation between the k-points, spin-polarised): 71 s on 16 vCPUs (Intel Xeon)."]}}